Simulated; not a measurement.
{"series": "Capture at the levels of Ca_Al in α-Al₂O₃", "what_changes": "the charge", "about": "These values are gathered from the members' own records, and the series may have further members that aren't given here. A pair of members is compared in the methods that have both. The methods disagree on it if two put it in opposite orders, each by more than any stated margin, and it's otherwise too close to tell if one is within that margin. Signs are counted likewise. A percentage is null where the mean size is within the margin. Agreement between methods doesn't show that they're right.", "quantities": [{"quantity": "the level above the valence band, in eV", "methods_and_checks": ["DFT, in supercells of 120 to 224 sites, with the screened hybrid HSE06, r²SCAN with 1/ε∞ of exact exchange (DD-r²SCAN), the middle-range hybrid HISS and plain r²SCAN. Each has its own band edges and its own curves, along the line between the two charges' minima. A small v is a vacancy. HSE06's levels passed their lab check, missing 55 measured ones, mostly in Si, Ge and GaN, by 0.13 eV on average (10% of the gap), while HISS's and r²SCAN's failed it. HSE06's differences within a host missed by 0.14 eV, nearly their own mean size, its only three in oxides were about 0.4 eV too shallow, and no gate oxide or silicon nitride was checked."], "members": [{"member": "(+2/+1)", "note": "Its own record has further notes. It's outside the gap in r²SCAN.", "HSE06": 0.28, "DD-r²SCAN": 1.27, "HISS": 0.69, "r²SCAN": -0.26}, {"member": "(+1/0)", "note": "Its own record has further notes.", "HSE06": 0.65, "DD-r²SCAN": 1.6, "HISS": 1.05, "r²SCAN": 0.08}, {"member": "(0/-1)", "HSE06": 0.99, "DD-r²SCAN": 1.93, "HISS": 1.4, "r²SCAN": 0.42}], "agreement": {"margin": 0.03, "all methods": {"on_each_pair's_order": {"agree": 3, "disagree": 0}}, "DD-r²SCAN against HSE06": {"on_each_member's_sign": {"agree": 3, "disagree": 0}, "on_each_pair's_order": {"agree": 3, "disagree": 0}, "mean_difference": 0.96, "mean_absolute_difference_as_percent_of_the_mean_size": 150.0, "mean_absolute_difference_in_changes_between_members_as_percent_of_their_mean_size": 7.0}, "HISS against HSE06": {"on_each_member's_sign": {"agree": 3, "disagree": 0}, "on_each_pair's_order": {"agree": 3, "disagree": 0}, "mean_difference": 0.407, "mean_absolute_difference_as_percent_of_the_mean_size": 63.5, "mean_absolute_difference_in_changes_between_members_as_percent_of_their_mean_size": 1.4}, "r²SCAN against HSE06": {"on_each_pair's_order": {"agree": 3, "disagree": 0}, "mean_difference": -0.56, "mean_absolute_difference_as_percent_of_the_mean_size": 87.5, "mean_absolute_difference_in_changes_between_members_as_percent_of_their_mean_size": 4.2}}}, {"quantity": "the mean of the two charges' relaxation energies, in eV", "methods_and_checks": ["DFT, in supercells of 120 to 224 sites, with the screened hybrid HSE06, r²SCAN with 1/ε∞ of exact exchange (DD-r²SCAN), the middle-range hybrid HISS and plain r²SCAN. Each has its own band edges and its own curves, along the line between the two charges' minima. A small v is a vacancy. These missed their lab check: 20 in HSE06, mostly in GaN, were too large by 0.17 eV on average (53% of their mean), as an offset and not a factor, though changes within a host were good to 28%."], "members": [{"member": "(+2/+1)", "note": "Its own record has further notes. HSE06's, HISS's and r²SCAN's rest on an extended curve.", "HSE06": 1.3, "DD-r²SCAN": 1.68, "HISS": 1.7, "r²SCAN": 0.57}, {"member": "(+1/0)", "note": "Its own record has further notes. HSE06's and r²SCAN's rest on an extended curve.", "HSE06": 1.33, "DD-r²SCAN": 1.67, "HISS": 1.65, "r²SCAN": 0.6}, {"member": "(0/-1)", "note": "HSE06's and r²SCAN's rest on an extended curve.", "HSE06": 1.4, "DD-r²SCAN": 1.66, "HISS": 1.65, "r²SCAN": 0.73}], "agreement": {"margin": 0.03, "all methods": {"on_each_member's_sign": {"agree": 3, "disagree": 0}, "on_each_pair's_order": {"agree": 0}}, "DD-r²SCAN against HSE06": {"on_each_member's_sign": {"agree": 3, "disagree": 0}, "on_each_pair's_order": {"agree": 0, "disagree": 0, "too_close_to_tell": 3}, "mean_difference": 0.327, "mean_absolute_difference_as_percent_of_the_mean_size": 24.3, "mean_absolute_difference_in_changes_between_members_as_percent_of_their_mean_size": 120.0}, "HISS against HSE06": {"on_each_member's_sign": {"agree": 3, "disagree": 0}, "on_each_pair's_order": {"agree": 0}, "mean_difference": 0.323, "mean_absolute_difference_as_percent_of_the_mean_size": 24.1, "mean_absolute_difference_in_changes_between_members_as_percent_of_their_mean_size": 150.0}, "r²SCAN against HSE06": {"on_each_member's_sign": {"agree": 3, "disagree": 0}, "on_each_pair's_order": {"disagree": 0}, "mean_difference": -0.71, "mean_absolute_difference_as_percent_of_the_mean_size": 52.9, "mean_absolute_difference_in_changes_between_members_as_percent_of_their_mean_size": 60.0}}}, {"quantity": "the classical barrier to capturing a hole, in eV, where the level is in the gap and the curves give one under 2.5", "methods_and_checks": ["DFT, in supercells of 120 to 224 sites, with the screened hybrid HSE06, r²SCAN with 1/ε∞ of exact exchange (DD-r²SCAN), the middle-range hybrid HISS and plain r²SCAN. Each has its own band edges and its own curves, along the line between the two charges' minima. A small v is a vacancy. These missed their lab check: half of 16 in HSE06 were 0.12 to 2.3 eV where the measured activation energy is under 0.09, so a high one doesn't show that the real capture is slow."], "members": [{"member": "(+2/+1)", "note": "Its own record has further notes. DD-r²SCAN's rests on an extended curve.", "DD-r²SCAN": 0.02}, {"member": "(+1/0)", "note": "Its own record has further notes. HSE06's, DD-r²SCAN's, HISS's and r²SCAN's rest on an extended curve.", "HSE06": 0.07, "DD-r²SCAN": 0.01, "HISS": 0.04}, {"member": "(0/-1)", "note": "HSE06's, DD-r²SCAN's, HISS's and r²SCAN's rest on an extended curve.", "HSE06": 0.0, "DD-r²SCAN": 0.08, "HISS": 0.0, "r²SCAN": 0.01}]}]}